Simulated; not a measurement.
{"formula": "SrLa2Al2O7", "space_group": "I4/mmm", "property": "surface energy and band edges", "of": {"face": "(1 0 3)", "termination": "half a plane of Sr, with O at 0.34 Å beneath it as cut"}, "method": {"name": "r²SCAN on a slab, with HSE06 for the band edges that are marked so", "program": "dft", "known_error": "In our tests on ten faces, ionisation energies were on average 0.4 eV off in HSE06 and 0.8 in r²SCAN, and up to 1.1 and 1.7 too low (MgO), and seven faces' affinities 0.3 and 0.4 eV off on average, and up to 0.9 and 1.2; the surface energy is untested."}, "notes": ["The band edges are the crystal's own, and leave out the face's states in the gap.", "The cut leaves half of one plane on each side, and a face that ends in a whole plane can have very different values.", "The slab is bare and stoichiometric. A learned potential (PET-OMat) chose its cut and starting positions, from which r²SCAN relaxed it, with its middle held. A reconstruction may have been missed.", "The remaining notes are on the crystal's structure and ground state.", "The gap in r²SCAN is typically 20 to 30% too narrow, by our tests."], "structure": {"cell": {"a": 3.751, "c": 20.582}, "sites": [["Sr", "2a", 0, 0, 0], ["La", "4e", 0, 0, 0.1801], ["Al", "4e", 0, 0, 0.4107], ["O", "2b", 0, 0, 0.5], ["O", "4e", 0, 0, 0.2992], ["O", "8g", 0, 0.5, 0.099]], "relaxed_in": "r²SCAN", "starting_structure": "a calculated one from the Materials Project", "slab": {"atoms": 144, "thickness_A": 19.7, "surface_cell": {"a": 7.5, "b": 11.88, "gamma": 99.1}}}, "values": {"surface_energy_J_per_m2": 1.48, "ionisation_energy_eV": 4.76, "electron_affinity_eV": 1.45, "ionisation_energy_hse06_eV": 5.44, "electron_affinity_hse06_eV": 1.06, "gap_at_face_eV": 3.08, "empty_surface_states_below_conduction_bottom_eV": 0.23, "tensile_surface_stress_averaged_over_directions_N_per_m": 1.4, "outer_atoms_move_out_from_slab_middle_A": {"Sr": -0.22}}, "ground_state": {"method": "r²SCAN", "program": "dft", "energy_above_hull_meV_per_atom": 8, "magnetic_order": "none"}, "notes_on_the_results": {"notes": ["The cut breaks 13.6 La–O (2.51 to 2.69 Å), 13.6 Sr–O (2.65 to 2.77 Å) and 9.1 Al–O (1.89 to 2.29 Å) bonds per nm², for the two new faces together."]}, "run_times": {"this_property": ["The learned potential PET-OMat, first guess at the structure, which DFT may not use (12 atoms): 14 s on 4 vCPUs (Intel Xeon).", "The learned potential PET-OMat, screening and relaxations of candidate slabs, 3 runs (at most 128 atoms): from 82 s (1 face) to 9.1 min (13 faces) on 16 vCPUs (AMD EPYC), summing to 13 min.", "r²SCAN relaxation in a fixed cell, 2 runs (25 k-points, cell with vacuum, 4 steps): 9 s (24 atoms) and 43 s (36 atoms) on 4 vCPUs (Intel Xeon).", "r²SCAN single point, 3 runs: from 9 s (12 atoms, 108 k-points) to 28 s (24 atoms, 36 k-points, cell with vacuum) on 4 vCPUs, summing to 58 s.", "r²SCAN single point with band energies, 2 runs: 5 s (12 atoms, 49 k-points, bands at 1 k-point) and 38 s (36 atoms, 36 k-points, bands at 23 k-points, cell with vacuum) on 4 vCPUs.", "HSE06 single point with band energies (12 atoms, 49 k-points, bands at 4 k-points): 9 s on 16 vCPUs (AMD EPYC).", "r²SCAN single point, 6 runs: from 12 s (12 atoms, 84 k-points) to 34 s (36 atoms, 8 k-points, cell with vacuum) on 4 vCPUs (AMD EPYC), summing to 2.2 min.", "r²SCAN single point, 8 runs (cell with vacuum): from 17 s (72 atoms, 4 k-points) to 61 s (144 atoms, 6 k-points) on 16 vCPUs (AMD EPYC), summing to 4.0 min.", "HSE06 single point, 4 runs (cell with vacuum): from 21 s (24 atoms, 16 k-points) to 2.3 min (96 atoms, 4 k-points) on 16 vCPUs (AMD EPYC), summing to 5.3 min.", "r²SCAN relaxation in a fixed cell, 6 runs (cell with vacuum): from 19 s (36 atoms, 10 k-points, 6 steps) to 1.8 min (144 atoms, 6 k-points, 8 steps) on 16 vCPUs (AMD EPYC), summing to 5.8 min.", "r²SCAN single point with band energies, 3 runs (cell with vacuum): from 40 s (60 atoms, 12 k-points, bands at 24 k-points) to 2.6 min (144 atoms, 6 k-points, bands at 17 k-points) on 16 vCPUs (AMD EPYC), summing to 4.8 min.", "Together these used 9.2 vCPU-hours.", "These runs were for 4 cuts of its faces together."]}}